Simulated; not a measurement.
{"formula": "Y2Rh2Au", "space_group": "P4/mbm", "property": "plasma frequency and Fermi velocity", "method": {"name": "r²SCAN", "program": "The DFT code and BoltzTraP2 26.3.1", "known_error": "In our tests on 28 metals, its plasma frequencies missed the measured ones by 13% in the median and were mostly too high, most of all in the magnets Fe and FeSn, at 1.7 and 2.6 times the measured."}, "notes": ["BoltzTraP2 interpolated the bands from 270 irreducible k-points. The sums over the Fermi surface are at 300 K, without spin–orbit coupling. The plasma frequency is Drude's, unscreened. All electrons are taken to have one mean free path λ, which isn't calculated. Correlations that make electrons heavier are left out."], "structure": {"cell": {"a": 7.275, "c": 3.792}, "sites": [["Y", "4g", 0.1726, 0.6726, 0], ["Rh", "4h", 0.3673, 0.8673, 0.5], ["Au", "2b", 0, 0, 0.5]], "relaxed_in": "r²SCAN", "starting_structure": "a calculated one from the Alexandria database"}, "values": {"plasma_frequency_eV": 3.57, "rms_fermi_velocity_1e5_m_per_s": 4.25, "resistivity_times_mean_free_path_1e-16_ohm_m2": 17.4, "lowest_plasma_frequency_eV": 3.38, "highest_plasma_frequency_eV": 3.93, "resistivity_times_mean_free_path_along_best_axis_1e-16_ohm_m2": 15.7, "resistivity_times_mean_free_path_along_worst_axis_1e-16_ohm_m2": 18.3}, "ground_state": {"method": "r²SCAN", "program": "dft", "energy_above_hull_meV_per_atom": 30, "magnetic_order": "none"}, "notes_on_the_results": {"notes": ["The plasma frequency is 3.38 eV in the ab plane and 3.93 along c, with a root mean square of 3.57. On their own k-mesh, these sums have 0.54 states per eV and atom at the Fermi level.", "The resistivity times λ is 18.3 × 10⁻¹⁶ Ω m² in the ab plane and 15.7 along c, with a harmonic mean of 17.4."]}, "run_times": {"this_property": ["r²SCAN single point with band energies (10 atoms, 216 k-points, bands at 48 k-points): 18 s on 4 vCPUs (AMD EPYC).", "r²SCAN single point with band energies, 4 runs (10 atoms, 216 k-points): from 10 s (bands at 120 k-points) to 20 s (bands at 320 k-points) on 16 vCPUs (AMD EPYC), summing to 62 s.", "BoltzTraP2, band interpolation and Boltzmann transport, 3 runs (10 atoms, 7 bands): from 3 s (48 irreducible k-points) to 4 s (270 irreducible k-points) on 4 vCPUs (AMD EPYC), summing to 11 s.", "Together these used 18 vCPU-minutes."]}}